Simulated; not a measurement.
{"formula": "NiSi", "space_group": "Pnma", "property": "relaxed structure and ground state", "method": {"name": "r²SCAN", "program": "ABINIT 10.8.3", "in_general": "The crystal is relaxed with density functional theory in ABINIT, a plane-wave PAW code, using r²SCAN, a meta-GGA functional, with spin. DFT starts from a learned potential's guess (PET-MAD or PET-OMat) where that lies near the starting structure, and from the starting structure too where the guess goes far. A few collinear magnetic orders are tried wherever a moment survives, and the relaxation keeps the starting symmetry unless such an order lowers it. All this is at 0 K, for perfectly ordered crystals, without zero-point energy, spin–orbit coupling, a Hubbard U or long-range dispersion forces. ABINIT's PAW files are the JTH set, which was made with PBE."}, "structure": {"cell": {"a": 5.132, "b": 3.33, "c": 5.576}, "sites": [["Ni", "4c", 0.0073, 0.25, 0.1887], ["Si", "4c", 0.1788, 0.25, 0.5825]], "relaxed_in": "r²SCAN", "starting_structure": "a measured one from the Crystallography Open Database", "before_relaxation": {"space_group": "Pnma", "cell": {"a": 5.173, "b": 3.338, "c": 5.605}, "sites": [["Ni", "4c", 0.0078, 0.25, 0.1875], ["Si", "4c", 0.1787, 0.25, 0.5825]]}}, "values": {"volume_Å3_per_atom": 11.91, "density_g_per_cm3": 6.05, "formation_energy_eV_per_atom": -0.473, "band_gap_eV": 0.0, "magnetic_order": "none"}, "measured": ["Measured at an unlisted temperature: a = 5.173 Å, b = 3.338 Å and c = 5.605 Å (Lord et al., Journal of Applied Crystallography, 2015; COD 2300558). The relaxed volume is 1.5% smaller. In the measured cell, the relaxed fractional coordinates put every atom within 0.01 Å of its measured place."], "notes_on_the_results": {"notes": ["Relaxed NiSi: space group Pnma, 8 atoms in the primitive cell, 11.91 Å³ per atom, 6.05 g/cm³", "Neighbours: Ni has 6 Si at 2.26 to 2.39 Å and 4 Ni (2 at 2.66 and 2 at 2.68 Å). Si has 6 Ni at 2.26 to 2.39 Å and 2 Si at 2.64 Å.", "Formation energy: −0.473 eV per atom, from ferromagnetic fcc Ni (space group Fm-3m) and Si (space group Fd-3m).", "Magnetism: no moments. No lower state came from starting with parallel spins.", "Band gap (r²SCAN): none, so it is a metal. The density of states at the Fermi level, averaged over about 0.1 eV, is 0.25 per eV per atom."]}, "run_times": {"this_calculation": ["ABINIT, r²SCAN single point, 5 runs (8 atoms): from 87 s (54 k-points, spin-polarised, light settings) to 4.8 min (240 k-points, spin-polarised, light settings) on 16 vCPUs, summing to 16 min.", "The learned potential PET-OMat, finite-difference Hessian to precondition DFT's relaxation, 2 runs (8 atoms): 9 to 10 s each on 4 vCPUs (AMD EPYC).", "ABINIT, r²SCAN relaxation, 2 runs (8 atoms): 14 min (224 k-points, 4 steps) and 28 min (480 k-points, 3 steps) on 16 vCPUs (Intel Xeon).", "ABINIT, r²SCAN single point with band energies (8 atoms, 480 k-points, bands at 222 k-points): 21 min on 16 vCPUs (Intel Xeon).", "Together these used 21 vCPU-hours."]}}